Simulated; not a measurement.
{"formula": "CsAg2SbSe4", "space_group": "I222", "property": "relaxed structure and formation energy", "method": {"name": "r²SCAN+rVV10", "program": "dft"}, "notes": ["A learned potential took the relaxation's first steps, and DFT finished it. No distortion of lower symmetry was looked for, except any that an order of spins or orbitals brings, so the crystal may be unstable against one.", "The values with spin–orbit coupling rest on a further run, with no atom moved. All the others leave it out.", "The hull is built from a list of measured and predicted phases of these elements, in the same method. Most of those were relaxed by a learned potential and then loosely by DFT, which in a few left the potential's cell as it was.", "In our tests the cohesive energies of 22 transition metals missed by 0.4 eV per atom on average, and a compound carries its elements' errors in proportion.", "The formation energy is relative to bcc Cs, fcc Ag, rhombohedral Sb and trigonal Se.", "Our list of phases has no other structure of this formula, so none was compared.", "r²SCAN+rVV10 puts Cu's and Ag's filled d levels too high, so such a compound's gap is typically 0.6 to 1.1 eV too narrow, and can close."], "structure": {"cell": {"a": 6.934, "b": 8.029, "c": 8.966}, "sites": [["Cs", "2a", 0, 0, 0], ["Ag", "4j", 0, 0.5, 0.1684], ["Sb", "2c", 0, 0, 0.5], ["Se", "8k", 0.2043, 0.1836, 0.3394]], "relaxed_in": "r²SCAN+rVV10", "before_relaxation": {"source": "a calculated one from the Alexandria database", "space_group": "I222", "cell": {"a": 6.931, "b": 8.511, "c": 9.464}, "sites": [["Cs", "2a", 0, 0, 0], ["Ag", "4j", 0, 0.5, 0.1613], ["Sb", "2c", 0, 0, 0.5], ["Se", "8k", 0.205, 0.1744, 0.3428]]}}, "values": {"formation_energy_eV_per_atom": -0.441, "energy_above_hull_meV_per_atom": 44, "cohesive_energy_eV_per_atom": 3.03, "band_gap_eV": 0.71, "gap_is_direct": true, "least_direct_gap_eV": 0.71, "density_g_per_cm3": 5.23, "volume_Å3_per_atom": 31.2, "magnetic_order": "none", "formation_energy_with_spin_orbit_eV_per_atom": -0.439, "band_gap_with_spin_orbit_eV": 0.71, "least_direct_gap_with_spin_orbit_eV": 0.71, "dimensions_of_bonding": 3, "is_polar": false, "nearest_neighbours_Å": {"Sb–Se": 2.5, "Ag–Se": 2.53, "Cs–Se": 3.57}, "neighbours": {"Cs": "8 Se (4 at 3.57 and 4 at 3.67 Å) [CsSe₈ triangular dodecahedron]", "Ag": "4 Se (2 at 2.53 and 2 at 3.29 Å, the nearest two 177° apart) and 1 Ag at 3.02 Å [AgSe₄, with angles of 85, 97, 124 and 177°; 2 more Se at 3.88 Å]", "Sb": "4 Se at 2.50 Å [SbSe₄ tetrahedron]", "Se": "1 Sb at 2.50 Å, 2 Ag at 2.53 and 3.29 Å and 2 Cs at 3.57 and 3.67 Å"}, "shortest_distances_of_other_pairs_Å": {"Ag–Sb": 3.78}, "lowest_mixture_of_other_formulas": [{"formula": "CsSb2Se4", "space_group": "P-1", "share_of_atoms": 0.438, "formation_energy_eV_per_atom": -0.615, "structure_is_from": "the Materials Project"}, {"formula": "CsAg3Se2", "space_group": "C2/m", "share_of_atoms": 0.375, "formation_energy_eV_per_atom": -0.534, "structure_is_from": "the Materials Project"}, {"formula": "AgSe2", "space_group": "Pa-3", "share_of_atoms": 0.188, "formation_energy_eV_per_atom": -0.088, "structure_is_by_analogy": true}], "energy_above_that_mixture_meV_per_atom": 44}, "notes_on_the_results": {"notes": ["Through its 4 Se, Ag shares corners with 4 Ag (Ag–Se–Ag 142°) and 4 Sb. Through its 4 Se, Sb shares corners with 8 Ag. That count leaves out Cs.", "No moments survive from a start with parallel spins.", "The band gap is direct, at the zone-boundary point k = (0, 0, 1). Here k is in the reciprocal axes of the conventional cell."], "on_the_method": {"known_error": "On compounds with a large volume per atom in our tests, it missed measured formation enthalpies by 0.06 eV per atom and volumes by 1.7% on average. Its competing phases and elements may have used any of our builds. Put on one zero, their energies agreed within 0.13 meV per atom in nine of ten, but about one magnetic run in fifty ended in another state."}}, "run_times": {"relaxation_and_ground_state": ["The learned potential PET-MAD, first guess at the structure, which DFT may not use (8 atoms): 11 s on 4 vCPUs (Intel Xeon).", "r²SCAN+rVV10 single point, 3 runs (8 atoms): from 23 s (45 k-points) to 30 s (192 k-points) on 4 vCPUs (Intel Xeon), summing to 81 s.", "r²SCAN+rVV10 relaxation (8 atoms, 45 k-points, 6 steps): 27 s on 4 vCPUs (Intel Xeon).", "r²SCAN+rVV10 single point with band energies (8 atoms, 96 k-points, bands at 107 k-points): 20 s on 16 vCPUs (Intel Xeon).", "r²SCAN+rVV10 single point with band energies (8 atoms, 96 k-points, bands at 4 k-points): 23 s on 4 vCPUs (Intel Xeon).", "r²SCAN+rVV10+SOC single point with band energies (8 atoms, 45 k-points, bands at 9 k-points): 13 s on 16 vCPUs (Intel Xeon).", "Together these used 18 vCPU-minutes."]}}